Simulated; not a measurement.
{"film": "amorphous In–Ga oxide (In:Ga = 1:5)", "defect": "one added H", "method": "Plane-wave PAW DFT in VASP 6.6.1, with the potentials In_d, Ga_d_GW, Zn, O and H, at 450 eV, in a periodic amorphous cell of about 72 metal atoms, made self-consistent at the one k-point (¼, ¼, ¼). Each run begins with a rough one in PBEsol, which in a charged cell gives a BRMIX warning, as it starts from neutral atoms. Every run is a single point at a structure that r²SCAN relaxed in our DFT code, in a cell that a learned potential had quenched. A defect's structure is a minimum from a search about one site. It needn't be the lowest there, nor its charge the stable one. The cell has one defect for about 100 O, and a uniform background cancels any charge. Its O are matched to the perfect film's by the least movement, which also names any vacant site, and a distance from the defect is from the nearest of that site and its H. r²SCAN and LAK are meta-GGAs, and HSE06 is a screened hybrid. A shift is a core electron's binding energy, as XPS sees it, less its element's mean in the perfect cell. An initial-state shift has no hole, and is that of the depth of r²SCAN's 1s level, for the metals too. A shift with the hole comes from the cost in total energy of taking an electron from one atom's O 1s, In 3d, Ga 2p or Zn 2p shell and out of the cell, while the valence electrons relax, without spin, and the atoms and the other core electrons are held. That cost less the 1s level's depth is set against its mean over eight O, or two atoms of that metal, drawn at random from the perfect cell, and the difference is added to the initial-state shift. A defect's cell is aligned with the perfect one on the levels of the half of the atoms that lie furthest from the defect. The atoms described are any hydroxyl's O, the nearest metal to any H on metal and, where electrons are trapped, the nearby metal or pair of metals whose spheres gain most s electrons in r²SCAN. Beside an H, those must also match the metals that hold the electrons in our DFT code. If that leaves no O or no metal, the most changed one is added, which is that within 4 Å whose 1s level the defect moves most, up or down. In, Ga and Zn count as bonded to O within 2.65, 2.35 and 2.5 Å, and to H within 2.45, 2.2 and 2.25, and H to O within 1.3.", "film's_making": "The film is modelled by 8 cubic, periodic and stoichiometric cells of 180 atoms, with no surface and no hydrogen of their own. A learned potential cooled each from a melt, at 10 K/ps from 1,900 to 700 K, at no pressure. r²SCAN relaxed the cells to zero pressure, though a cube keeps a shear stress of about 1 GPa, and aged them: it put a vacancy (neutral, and +2) or a proton at each O, or a hydride beside each metal atom, relaxed, undid that and relaxed again, and kept any form that was over 0.04 eV lower with no O–O or metal–metal bond. A wider search can still find lower ones. A sputtered or ALD film isn't made so, and its structure may differ.", "known_errors": "An initial-state shift can have the wrong sign beside a defect: in our first 450 or so defects, r²SCAN's hole added 0.4 to 1.0 eV at a hydroxyl, and took 0.3 to 1.0 eV from a metal with trapped electrons, 0.2 ± 0.1 from a hydride's metal and 0.1 ± 0.2 from an O beside a vacancy. Beside a charged defect that was alone, with no free carriers, the shifts would be roughly 0.2 eV higher for each positive charge and lower for each negative one, which can be 100% of them, and that isn't added. The few drawn atoms leave the zero of the shifts with a hole unsure by about 0.04 eV, or 8% of a shift of 0.5 eV. In five defects' cells, a cutoff of 600 eV or four k-points moved r²SCAN's shifts by at most 0.01 eV, or 2% of their mean size. Between gases, such shifts were within about 5% of those of PySCF with all electrons, though each metal had only two or three gases. No larger cell was tried, and no second code has repeated a film.", "lab_check": "Against hydroxyls' measured O 1s shifts in eight crystalline hydroxides and oxyhydroxides, r²SCAN's were 14% (0.16 eV) off on average, mostly too small, which passes our bar of 25%. LAK's and HSE06's were 12% off. In amorphous InGaZnO₄, ZnGa₂O₄ and ZnAl₂O₄, seven separations of O 1s from a metal's line, less the same in that metal's own oxide, were 92% (0.23 eV) off in r²SCAN, which misses that bar, though the sources themselves scatter by 0.1 to 0.3 eV. The shifts of metal–metal bonds in GaSe and InSe had the right sign and were 33% too small, but are too few for a test. No shift at a vacancy or a hydride was checked.", "series": "XPS shifts: added H atoms in amorphous In–Ga oxide (In:Ga = 1:5)", "cell": {"name": "cell 5, site 119", "atoms_with_no_defect": "In12 Ga60 O108", "side_Å": 12.96, "film's_density_g/cm³": 5.5}, "charge": "−1", "hydrogen_is": "a hydroxyl", "atoms_within_4_Å_of_the_defect_or_described_below,_by_their_numbers_in_this_cell,_xyz_in_Å": "H 180: 0.00 0.00 0.00; O 139: 0.01 -0.83 -0.51; O 162: 1.48 0.87 1.10; Ga 13: 1.55 -0.74 -1.57; Ga 16: 0.51 -2.22 1.59; Ga 68: -1.66 -1.51 -1.66; Ga 69: 0.57 2.44 1.30; O 129: -2.31 0.22 -1.81; O 119: -1.11 2.67 0.63; O 130: 0.61 0.23 -3.08; Ga 20: 2.43 -0.73 1.87; O 75: 2.70 0.72 -1.47; O 84: -1.28 -1.88 2.19; O 159: -1.20 0.83 3.02; Ga 22: 2.96 1.66 0.14; O 137: -2.16 -2.62 -0.23; O 136: 2.79 -1.97 -0.57; O 109: -3.43 -0.08 0.76; O 97: -0.25 -2.17 -2.75; O 174: 0.43 -3.49 0.20; O 117: -0.28 2.72 -2.33; Ga 65: -1.64 1.62 -2.80; In 6: -2.69 1.75 1.73; O 94: 1.82 3.21 0.16; Ga 45: -2.97 -1.79 1.31", "about_this_form": ["This form is a minimum in r²SCAN, but not in HSE06. Relaxing it in HSE06 in our DFT code led to another structure, with a move of 0.7 Å. All values here, HSE06's included, are at r²SCAN's structure.", "Its H is bonded as at charge +1, and metals nearby trap the two further electrons. Except in Ga-rich films with no In, such forms nearly always lie over their site's form at +1 in HSE06, even with the Fermi level at the conduction edge."], "atoms": [{"line": "O 1s of atom 139", "is": "a hydroxyl's O", "neighbours_(and_how_many_O_each_metal_has)": "Ga at 1.87 Å (5 O), Ga at 2.14 Å (5 O); H at 0.971 Å", "from_the_defect_Å": 0.97, "in_the_perfect_film": "Ga at 1.80 Å (5 O), Ga at 1.87 Å (5 O), Ga at 2.01 Å (5 O)", "moved_from_there_Å": 0.34, "initial-state_shift_in_r²SCAN_eV": 0.53, "of_which_the_change_from_the_perfect_film_eV": 0.47, "shift_with_the_hole_eV": {"r²SCAN": 1.04, "LAK": 1.14, "HSE06": 1.03}}, {"line": "Ga 2p of atom 20", "is": "a metal with a share of the trapped electrons", "neighbours": "O at 1.96, 2.01, 2.02 and 2.11 Å; nearest metal Ga at 2.45 Å", "from_the_defect_Å": 3.15, "in_the_perfect_film": "O at 1.88, 1.91, 1.93, 2.00 and 2.00 Å; nearest metal Ga at 2.94 Å", "moved_from_there_Å": 0.25, "s_electrons_gained_in_r²SCAN": 0.14, "initial-state_shift_in_r²SCAN_eV": -0.21, "of_which_the_change_from_the_perfect_film_eV": -0.21, "shift_with_the_hole_eV": {"r²SCAN": -0.6, "LAK": -0.6, "HSE06": -0.65}}, {"line": "Ga 2p of atom 16", "is": "a metal with a share of the trapped electrons", "neighbours": "O at 1.89, 1.89 and 1.92 Å; nearest metal Ga at 2.45 Å", "from_the_defect_Å": 2.78, "in_the_perfect_film": "O at 1.87, 1.88, 1.90, 1.91 and 2.11 Å; nearest metal Ga at 2.87 Å", "moved_from_there_Å": 0.92, "s_electrons_gained_in_r²SCAN": 0.13, "initial-state_shift_in_r²SCAN_eV": -0.5, "of_which_the_change_from_the_perfect_film_eV": -0.47, "shift_with_the_hole_eV": {"r²SCAN": -0.92, "LAK": -0.97, "HSE06": -0.98}}], "other_atoms_within_4_Å": {"columns": "the atom (and its neighbours), its distance from the defect in Å, its initial-state shift in r²SCAN, and the change in that from the perfect film, in eV", "rows": ["O 162 (Ga3) 2.04 -0.53 -0.18", "Ga 13 (5 O) 2.33 0.39 0.10", "Ga 68 (5 O) 2.79 -0.20 -0.15", "Ga 69 (4 O) 2.82 -0.21 -0.07", "O 129 (InGa2) 2.94 -0.18 0.07", "O 119 (InGa2) 2.96 0.20 0.09", "O 130 (Ga3) 3.15 -0.31 -0.18", "O 75 (Ga3) 3.16 0.06 -0.14", "O 84 (Ga3) 3.16 -0.10 -0.25", "O 159 (InGa2) 3.36 0.07 -0.03", "Ga 22 (5 O) 3.40 -0.26 -0.02", "O 137 (Ga3, was Ga4) 3.40 -0.39 -0.32", "O 136 (Ga3) 3.46 0.37 -0.20", "O 109 (In2Ga) 3.51 -0.42 -0.01", "O 97 (Ga3) 3.51 0.24 0.02", "O 174 (Ga3) 3.52 -0.36 -0.39", "O 117 (InGa2) 3.59 -0.69 0.05", "Ga 65 (4 O) 3.62 -0.28 -0.03", "In 6 (6 O) 3.65 -0.01 0.09", "O 94 (InGa2) 3.69 -0.54 -0.09", "Ga 45 (5 O) 3.71 -0.47 -0.12"]}, "initial-state_shifts_in_r²SCAN_of_the_cell's_107_O_other_than_a_hydroxyl's": {"mean_change_from_the_perfect_film_of_the_14_within_4_Å_eV": -0.11, "greatest_eV": {"here": 0.89, "at_the_same_sites_in_the_perfect_film": 0.7}, "number_over_+0.8_eV": {"here": 1, "at_the_same_sites_in_the_perfect_film": 0}}, "rough_addition_to_the_shifts_beside_the_defect_if_it_were_alone,_with_no_background_or_free_carriers,_as_a_point_charge_in_the_film's_calculated_static_permittivity_eV": -0.22, "mean_seconds_for_one_hole_on_16_vCPUs,_with_the_last_two_starting_from_r²SCAN's_orbitals": {"the start in PBEsol": 268, "r²SCAN": 418, "LAK": 469, "HSE06": 2925}, "run_times": ["r²SCAN ground state, with core levels and field gradients, in VASP, 2 runs (180 to 181 atoms): 713 to 736 s each on 16 vCPUs (AMD EPYC, Intel Xeon).", "single points with a core hole in r²SCAN, then LAK, then HSE06, in VASP, 3 runs (181 atoms): 3,682 to 4,470 s each on 16 vCPUs (AMD EPYC).", "LAK ground state, with core levels and field gradients, in VASP (181 atoms): 1,703 s on 16 vCPUs (AMD EPYC).", "HSE06 ground state, with core levels and field gradients, in VASP (181 atoms): 2,745 s on 16 vCPUs (Intel Xeon)."]}